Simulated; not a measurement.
{"formula": "V3GeC2", "space_group": "P6_3/mmc", "property": "orbital make-up of the electronic states", "method": {"name": "r²SCAN, with Löwdin's projections of the states", "program": "our DFT code", "known_error": "In our tests on 61 crystals, our DFT code and VASP agreed within 0.05 eV on a centre and 1 point on a share nine times in ten, but another choice of orbitals often changes a share by 10 to 60% of itself, and typically moves a centre by 0.1 eV, or by 0.3 for an early metal's d and 0.7 for a metal's p."}, "notes": ["Our DFT code projects the states on free atoms' orbitals, made orthogonal by Löwdin's method, and our own script averages over energy, so counts and shares are approximate.", "A shell's centre is the mean energy of the middle 80% of its filled states, over all its element's atoms, and its marks are the means around their 10% and 90% points. Its count includes its share of the bonds, so a formally empty shell has one too.", "Energies are from the Fermi level, and states are counted down to −17 eV. A shell may have gaps between its marks, so its centre is a mean and needn't be a level. Weight in a distant band can pull a mark far out, and the centre too.", "Densities of states are of both spins, and are converged to about 5%, except beside narrow peaks and in dips. Those at the Fermi level are averaged over about 0.1 eV, so beside a steep edge they take in its tail.", "The rest of the states lies in shells that aren't named, such as most elements' outer s, or in no orbital, as between the atoms. Most metals' empty p shells aren't projected on, so their neighbours' counts and shares take in part of that weight."], "caution": "The crystal's structure or ground state is in some doubt; see the notes after the results.", "values": {"filled_shells": {"V 3d": {"electrons_per_atom": 3.9, "centre_eV": -3.16, "lower_mark_eV": -7.5, "upper_mark_eV": -0.4}, "Ge 4s": {"electrons_per_atom": 1.5, "centre_eV": -9.22, "lower_mark_eV": -12.0, "upper_mark_eV": -4.6}, "Ge 4p": {"electrons_per_atom": 2.8, "centre_eV": -4.09, "lower_mark_eV": null, "upper_mark_eV": -1.8}, "C 2p": {"electrons_per_atom": 3.3, "centre_eV": -4.74, "lower_mark_eV": -6.5, "upper_mark_eV": -3.1}}, "states_at_the_fermi_level_per_eV_per_atom": 0.7, "mean_states_per_eV_per_atom_in_ranges_from_the_fermi_level": {"−1.5 to 0 eV": 0.41, "−0.3 to 0 eV": 0.66, "0 to 0.3 eV": 0.64, "0 to 1.5 eV": 0.97}, "shares_at_the_fermi_level_percent": {"V 3d": 86, "Ge 4p": 5, "C 2p": 5, "Ge 4s": 2, "the rest": 2}, "states_at_the_fermi_level_per_eV_per_atom_of_its_element": {"V 3d": 1.2, "Ge 4s": 0.073, "Ge 4p": 0.22, "C 2p": 0.11}}, "structure": {"cell": {"a": 2.96, "c": 17.144}, "sites": [["V", "2a", 0, 0, 0], ["V", "4f", "1/3", "2/3", 0.1324], ["Ge", "2b", 0, 0, 0.25], ["C", "4f", "1/3", "2/3", 0.5712]], "relaxed_in": "r²SCAN", "starting_structure": "a calculated one, made by putting other elements into a structure from the Materials Project or the Crystallography Open Database and relaxing it with the learned potential PET-OMat"}, "ground_state": {"method": "r²SCAN", "program": "our DFT code", "energy_above_hull_meV_per_atom": 33, "magnetic_order": "antiferromagnetic"}, "notes_on_the_results": {"notes": ["Part of Ge 4p lies far down, among the s bands, which pull its lower mark down to −8.9 eV, so that isn't given as a value.", "Within 1.5 eV of the Fermi level the density of states, per eV and atom and averaged over about 0.1 eV, is highest (1.44) at +1.30 eV. Within 1.5 eV of the Fermi level it is lowest (0.22) at the lower end of that range.", "The remaining notes are on the crystal's structure and ground state.", "DFT often gives a metal weak moments that the real one lacks, so this one's may not be real."]}, "run_times": {"this_property": ["Our DFT code, r²SCAN single point with density of states (24 atoms, 252 k-points, 1,144-point k-mesh for the density of states, spin-polarised): 91 s on 16 vCPUs (AMD EPYC)."]}}